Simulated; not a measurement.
{"formula": "BiFeSe", "space_group": "Pbca", "property": "altermagnetism and spin splitting", "method": {"name": "r²SCAN", "program": "The DFT code and BoltzTraP2 26.3.1", "known_error": "Its classing of a given order agreed with a second analysis for all 137 antiferromagnets in our tests, and r²SCAN overstated the largest splitting by 40% in the one metal that we set against photoemission (Yang et al., arXiv:2405.12575)."}, "notes": ["In the calculated order, spins are opposed in all of the Fe–Fe pairs at 4.14 Å and in none at 4.44 Å. The real crystal's pattern can be another.", "The remaining notes are on the crystal's structure and ground state.", "r²SCAN can give a metal moments that are too large, or that the real one lacks, and can choose the wrong order."], "structure": {"cell": {"a": 6.531, "b": 6.537, "c": 12.654}, "sites": [["Fe", "8c", -0.0195, 0.1865, 0.1498], ["Bi", "8c", 0.1406, 0.6833, 0.5654], ["Se", "8c", 0.1248, 0.0547, 0.3188]], "relaxed_in": "r²SCAN", "starting_structure": "a guess, made by putting other elements into a known structure and scaling its cell"}, "values": {"is_altermagnet": true, "largest_spin_moment_within_a_sphere_μB": 2.94, "wave_type": "d", "mean_splitting_in_the_top_1_eV_of_filled_states_eV": 0.029, "mean_splitting_in_the_bottom_1_eV_of_empty_states_eV": 0.03, "largest_splitting_in_those_filled_states_eV": 0.343, "largest_spin_polarisation_of_a_current_percent": null, "is_clearly_below_other_sorts_of_order": null, "best_other_order_less_best_altermagnet_meV_per_magnetic_atom": 19}, "ground_state": {"method": "r²SCAN", "program": "dft", "energy_above_hull_meV_per_atom": 240, "magnetic_order": "antiferromagnetic"}, "notes_on_the_results": {"notes": ["It is an altermagnet, of d-wave type. No translation or inversion takes one spin's atoms to the other's, but a twofold screw rotation does. So the two spins' bands are split, with a sign that changes across two surfaces through Γ. Of the orders that were searched, the best that isn't an altermagnet lies 19 meV per Fe higher. That compares the best order of each sort on the structure and k-points of the search's rougher runs, and so leaves out what each gains by relaxing. An order that alternates from cell to cell is no altermagnet. For each of the 7 distinct ways to double the cell, the one that is most like this order was also run, with no atom moved from this order's own relaxed structure. The lowest of those, which alternates across the (001) planes, lies 24 meV per Fe higher. The energy that is given for the best other order counts the lowest of the doubled cells too.", "The splittings leave out spin–orbit coupling, and are between each band and the same band of the other spin at its k-point. A mean splitting is over a mesh of 251 k-points that is skewed to keep off the planes where symmetry allows no splitting. The largest splitting found in the top 1 eV of the filled states is 0.34 eV, between −0.98 and −0.64 eV from the Fermi level, at a point near k = (0, 0.14, 0.25). Bands are paired in order of energy, which understates a splitting where they cross. By BoltzTraP2, at 300 K and with one relaxation time for both spins, a current is polarised by 2% at most, which is less than the k-mesh resolves. Here k is in the reciprocal axes of the conventional cell.", "The remaining notes are on the crystal's structure and ground state.", "Another structure of this formula, one built by analogy with a form of FeSbSe, in space group P2_1/c, lies 26 meV per atom below the crystal."]}, "run_times": {"this_property": ["r²SCAN single point with band energies (24 atoms, 180 k-points, bands at 125 k-points, spin-polarised): 2.1 min on 16 vCPUs (AMD EPYC).", "BoltzTraP2, band interpolation and Boltzmann transport for one spin (24 atoms, 14 bands, 116 irreducible k-points): 2 s on 16 vCPUs (Intel Xeon).", "r²SCAN single point, 8 runs (spin-polarised): from 36 s (24 atoms, 64 k-points) to 3.0 min (48 atoms, 32 k-points) on 16 vCPUs, summing to 15 min.", "Together these used 4.7 vCPU-hours."]}}